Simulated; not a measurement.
{"formula": "CoSeO4·5H2O", "space_group": "P-1", "property": "band gap", "method": {"name": "HSE06, without phonons or spin–orbit coupling", "program": "dft", "known_error": "In our tests on 44 magnetic insulators of 3d metals, HSE06 missed the measured gap, mostly an edge of absorption, by 0.7 eV on average, and was usually too wide."}, "notes": ["The least direct gap is taken within one spin.", "Excitations within a partly filled d shell can absorb light far below this gap.", "Coordinates of k are in the reciprocal axes of the conventional cell.", "The remaining notes are on the crystal's structure and ground state.", "r²SCAN+U+rVV10 can choose the wrong magnetic order, or give one to a crystal that really has none."], "caution": "The crystal's structure or ground state is in some doubt; see the notes after the results.", "values": {"band_gap_eV": 4.47, "gap_type": "indirect", "valence_top_at": "zone-boundary point k = (0.5, 0.5, 0.5)", "conduction_bottom_at": "Γ", "least_direct_gap_eV": 4.52, "least_direct_gap_at": "Γ", "sizes_of_the_largest_moments_within_atomic_spheres_μB": {"Co": 2.65}}, "structure": {"cell": {"a": 6.16, "b": 6.263, "c": 10.449, "alpha": 76.25, "beta": 81.85, "gamma": 70.98}, "sites": [["Co", "1a", 0, 0, 0], ["Co", "1g", 0, 0.5, 0.5], ["H", "2i", 0.109, 0.1583, 0.709], ["H", "2i", 0.1052, 0.3138, 0.0949], ["H", "2i", 0.1681, 0.6217, 0.8865], ["H", "2i", 0.2244, 0.7889, 0.5108], ["H", "2i", 0.2694, 0.9393, 0.298], ["H", "2i", 0.2451, 0.6087, 0.6475], ["H", "2i", 0.3015, 0.1062, 0.3772], ["H", "2i", 0.3453, 0.1596, 0.6293], ["H", "2i", 0.3497, 0.1743, 0.8711], ["H", "2i", 0.4399, 0.898, 0.8945], ["Se", "2i", 0.3569, 0.5279, 0.2109], ["O", "2i", 0.0279, 0.7321, 0.9163], ["O", "2i", 0.1451, 0.6922, 0.5754], ["O", "2i", 0.1753, 0.7909, 0.1733], ["O", "2i", 0.1796, 0.1961, 0.6209], ["O", "2i", 0.2922, 0.4109, 0.3646], ["O", "2i", 0.3055, 0.0328, 0.9018], ["O", "2i", 0.3523, 0.3645, 0.1104], ["O", "2i", 0.3476, 0.9436, 0.3715], ["O", "2i", 0.3822, 0.4479, 0.7967]], "relaxed_in": "r²SCAN+U+rVV10 (U = 2.3 eV on Co)", "starting_structure": "a calculated one from the Materials Project"}, "ground_state": {"method": "r²SCAN+U+rVV10", "program": "dft", "energy_above_hull_meV_per_atom": 0, "band_gap_eV": 3.45, "magnetic_order": "ferromagnetic", "kind_of_order_is_decided_in_this_method": false}, "notes_on_the_results": {"notes": ["Both edges belong to the minority spin.", "The remaining notes are on the crystal's structure and ground state.", "The magnetic order is undecided, since the lowest states are too close to rank with confidence."]}, "run_times": {"this_property": ["HSE06 single point with band energies (42 atoms, 18 k-points, bands at 2 k-points, spin-polarised): 5.5 min on 16 vCPUs (AMD EPYC)."]}}